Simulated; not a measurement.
{"material": "amorphous B₂O₃ on monolayer MoS₂", "family": "amorphous insulators on monolayer channels", "design": {"channel": "MoS2", "host": "B", "guest": null, "share": 0.4, "nitrogen": 0}, "what": "one periodic stack of amorphous B₂O₃ and monolayer MoS₂, with two interfaces", "formula": "Mo12B58H8O91S24", "method": "A stack is periodic, with one perfect trigonal prismatic sheet of 12 formula units between the two faces of a film of the insulator. The film was melted and quenched alone by the learned potential PET-MAD, with every mass set to 25 u, and four hydrogens on each face, which extra anions balance (two H₂O in an oxide). Restraints kept it within 21 Å, the anions apart, and each hydrogen on an anion near its face. That potential, with D3's dispersion, laid the sheet on the film and set the stack's height. Then r²SCAN+rVV10 relaxed its atoms for up to about eight steps at Γ, and r²SCAN at one other k-point lined up the sheet and the film's middle by the potentials at their atoms. The insulator's edges are medians over 6 cells of the glass alone, which PET-MAD quenched and r²SCAN relaxed. They are from PBE0 with 1/ε∞ of exact exchange, in one snapshot of PET-MAD's zero-point and 300 K vibrations. The sheet is cut from the 2H crystal, as r²SCAN+rVV10 relaxes that. Its edges are the free sheet's in HSE06, each moved as spin–orbit coupling moves r²SCAN's. The code is our DFT code, but for the crystal, the spin–orbit shifts and the glass's ε∞, which are VASP's.", "check_against_measurements": {"summary": "This method failed its check, against 20 barriers for holes by photoemission on MoS₂ and WS₂ of one or more layers. A change of insulator was 1.31 eV off (root mean square), where 0.5 was allowed and predicting no change gives 1.28. The values were 1.0 eV off, and the worst, one each of TiO₂ and ZnO, 2.5 eV. Three changes of channel on silica were 0.95 eV off, against 0.57. Six conduction edges by internal photoemission were from 0.4 eV too low to 1.4 eV too high. These figures are from before hydrogen was tethered to the anions in the melt. The channel's gap, which the barrier for electrons subtracts, is unchecked, as are the density, the permittivity and the bonds.", "properties": {}}, "caveats": ["The barriers rest on the dipoles of the film's faces, which the potential and the assumed amount of hydrogen set, and the standard errors leave that out. The potential feels no long-range field, and nothing keeps a film unpolarised. So a stack's barriers are for the film's middle, between faces whose own can differ by 2 eV. An insulator that is grown on a sheet may meet it quite differently, and its screening of the sheet's gap isn't included.", "A stack has a gap if r²SCAN gives it over 0.3 eV at its one k-point. The others are averaged in, and the mean is unsound if they are the majority.", "By our own rule, a cell is partly crystallised if its cations' strongest Bragg peak is over half a perfect crystal's. Glassy ones have 0.15 to 0.4 of it, and some lie between.", "The hybrid's gaps of these glasses can miss those of real films by about 2 eV either way. Silica's is 9.9 eV against a measured 8.9 (Afanas'ev and Stesmans, 2000).", "The quick quench leaves defects in some films, such as molecules of water, or silicon with under four anions."], "this_stack": {"electron_barrier_ev": 4.901, "hole_barrier_ev": 3.394, "r2scan_gap_at_one_k_point_ev": 1.671}, "mean_of_all_stacks": {"electron_barrier_ev": 4.066, "hole_barrier_ev": 4.229, "percent_with_a_gap": 93.75}, "partly_crystallised": false, "strongest_bragg_peak_of_the_cations": 0.165, "closest_pair_across_without_hydrogen": {"atoms": "S–B", "angstrom": 3.11}, "hydrogens_on_no_anion": 0, "oxygens_with_two_or_more_hydrogens": 1, "quench_ps": 14.7, "structure_from_learned_potential": {"lattice_angstrom": [[11.0, 0.0, 0.0], [-5.5, 9.526, 0.0], [0.0, 0.0, 27.439]], "sites_fractional": [["Mo", 0.1575, 0.6551, 0.0544], ["S", 0.8228, 0.321, 0.9981], ["S", 0.8236, 0.3223, 0.1114], ["Mo", 0.3241, 0.988, 0.0538], ["S", 0.9908, 0.6544, 0.998], ["S", 0.9907, 0.6554, 0.111], ["Mo", 0.157, 0.1553, 0.0537], ["S", 0.8235, 0.8224, 0.9975], ["S", 0.8231, 0.8216, 0.1107], ["Mo", 0.3232, 0.4887, 0.0539], ["S", 0.989, 0.1549, 0.9978], ["S", 0.9905, 0.1553, 0.1108], ["Mo", 0.4905, 0.822, 0.0541], ["S", 0.1563, 0.4889, 0.9976], ["S", 0.1572, 0.4887, 0.111], ["Mo", 0.4894, 0.3213, 0.0537], ["S", 0.1567, 0.9877, 0.9972], ["S", 0.157, 0.9885, 0.1101], ["Mo", 0.6565, 0.6549, 0.0539], ["S", 0.3235, 0.3222, 0.997], ["S", 0.323, 0.3219, 0.1103], ["Mo", 0.8229, 0.9882, 0.0543], ["S", 0.4904, 0.6558, 0.9973], ["S", 0.4904, 0.6555, 0.1106], ["Mo", 0.6567, 0.1545, 0.0546], ["S", 0.3239, 0.8212, 0.9974], ["S", 0.3243, 0.8222, 0.1107], ["Mo", 0.8233, 0.4881, 0.0545], ["S", 0.491, 0.1551, 0.9974], ["S", 0.4894, 0.1555, 0.1108], ["Mo", 0.9898, 0.821, 0.0541], ["S", 0.657, 0.4881, 0.9972], ["S", 0.6547, 0.4874, 0.1104], ["Mo", 0.9902, 0.3222, 0.0545], ["S", 0.6571, 0.9887, 0.9977], ["S", 0.6568, 0.9878, 0.1111], ["B", 0.6744, 0.6205, 0.7863], ["O", 0.2597, 0.5714, 0.5031], ["B", 0.0387, 0.3162, 0.8569], ["B", 0.2396, 0.476, 0.8115], ["O", 0.0374, 0.8319, 0.5226], ["O", 0.4704, 0.8392, 0.6846], ["O", 0.8754, 0.3387, 0.7173], ["B", 0.4705, 0.2373, 0.7732], ["O", 0.3386, 0.8124, 0.5171], ["O", 0.5259, 0.5806, 0.8045], ["O", 0.9519, 0.9267, 0.3787], ["B", 0.8123, 0.2706, 0.251], ["O", 0.4925, 0.3541, 0.7999], ["B", 0.7963, 0.0316, 0.7363], ["O", 0.672, 0.9865, 0.2804], ["O", 0.0947, 0.7617, 0.8077], ["O", 0.9098, 0.1502, 0.5792], ["B", 0.019, 0.3139, 0.374], ["O", 0.2859, 0.2157, 0.6662], ["B", 0.2412, 0.752, 0.409], ["O", 0.9064, 0.2051, 0.8499], ["O", 0.2029, 0.1145, 0.2239], ["O", 0.3726, 0.4373, 0.513], ["B", 0.8158, 0.6281, 0.8573], ["O", 0.7741, 0.5157, 0.3336], ["O", 0.9466, 0.2988, 0.2455], ["B", 0.9414, 0.1028, 0.5367], ["B", 0.8863, 0.9328, 0.3385], ["O", 0.9457, 0.4511, 0.8941], ["B", 0.6835, 0.5855, 0.5056], ["O", 0.8078, 0.4757, 0.5912], ["O", 0.8538, 0.9497, 0.7491], ["O", 0.4339, 0.1537, 0.2341], ["O", 0.9378, 0.1621, 0.4931], ["O", 0.147, 0.6935, 0.371], ["O", 0.6955, 0.0273, 0.7667], ["O", 0.4705, 0.1307, 0.7987], ["B", 0.0039, 0.8551, 0.6384], ["B", 0.9792, 0.9635, 0.7359], ["O", 0.6689, 0.0287, 0.8519], ["O", 0.3937, 0.3454, 0.2245], ["O", 0.8371, 0.1104, 0.6957], ["O", 0.1273, 0.979, 0.6439], ["B", 0.3856, 0.0124, 0.2312], ["B", 0.4688, 0.7115, 0.6818], ["B", 0.915, 0.8869, 0.2539], ["O", 0.5091, 0.8308, 0.3395], ["B", 0.5822, 0.7149, 0.5581], ["O", 0.8701, 0.2841, 0.6367], ["O", 0.7743, 0.3475, 0.2799], ["B", 0.3542, 0.6985, 0.5224], ["O", 0.2405, 0.9825, 0.7703], ["O", 0.244, 0.9204, 0.2248], ["B", 0.817, 0.4043, 0.8744], ["O", 0.0792, 0.456, 0.3834], ["O", 0.3363, 0.638, 0.2166], ["B", 0.904, 0.266, 0.5898], ["B", 0.8582, 0.2391, 0.6834], ["O", 0.0381, 0.5641, 0.6861], ["O", 0.565, 0.4172, 0.2863], ["B", 0.9525, 0.6931, 0.5216], ["O", 0.3634, 0.7487, 0.4094], ["B", 0.2035, 0.7892, 0.8391], ["B", 0.7825, 0.5266, 0.6324], ["B", 0.1645, 0.0894, 0.674], ["B", 0.4739, 0.6804, 0.8079], ["O", 0.1622, 0.3482, 0.4678], ["B", 0.0722, 0.5579, 0.3574], ["O", 0.5665, 0.6851, 0.7008], ["O", 0.0122, 0.8818, 0.2234], ["O", 0.7287, 0.2621, 0.8698], ["O", 0.7025, 0.1614, 0.2259], ["B", 0.0153, 0.9431, 0.5017], ["O", 0.768, 0.4882, 0.8568], ["O", 0.2132, 0.8166, 0.4453], ["B", 0.2893, 0.8776, 0.4877], ["B", 0.6409, 0.901, 0.3199], ["B", 0.5123, 0.4471, 0.2465], ["B", 0.0893, 0.6899, 0.6628], ["O", 0.1787, 0.4183, 0.2801], ["O", 0.3304, 0.0122, 0.4984], ["O", 0.2928, 0.3861, 0.8043], ["O", 0.4737, 0.9601, 0.2364], ["O", 0.7457, 0.8901, 0.3418], ["B", 0.43, 0.4303, 0.8027], ["O", 0.9852, 0.2613, 0.3276], ["B", 0.0291, 0.2441, 0.4586], ["O", 0.8791, 0.851, 0.6331], ["O", 0.5708, 0.8128, 0.8106], ["B", 0.4712, 0.7569, 0.3833], ["O", 0.6749, 0.5823, 0.7408], ["B", 0.7195, 0.6646, 0.2264], ["O", 0.982, 0.2217, 0.411], ["O", 0.7752, 0.7982, 0.2439], ["O", 0.5868, 0.4536, 0.4899], ["B", 0.646, 0.9587, 0.8096], ["B", 0.77, 0.1688, 0.8573], ["B", 0.3327, 0.7502, 0.6685], ["O", 0.1235, 0.317, 0.893], ["O", 0.5905, 0.565, 0.3507], ["O", 0.7646, 0.7124, 0.4082], ["O", 0.91, 0.8842, 0.4642], ["O", 0.6446, 0.6769, 0.5238], ["O", 0.2307, 0.7809, 0.6617], ["O", 0.447, 0.2291, 0.7251], ["O", 0.9374, 0.3739, 0.5579], ["O", 0.0003, 0.7283, 0.6424], ["B", 0.4435, 0.3735, 0.4943], ["O", 0.5432, 0.7004, 0.4041], ["O", 0.8193, 0.6189, 0.5029], ["O", 0.9993, 0.8539, 0.7508], ["B", 0.9002, 0.4592, 0.6925], ["O", 0.1039, 0.4219, 0.8219], ["O", 0.0805, 0.08, 0.7128], ["B", 0.3511, 0.0042, 0.7996], ["B", 0.1109, 0.8646, 0.7752], ["O", 0.7732, 0.6827, 0.8198], ["O", 0.0033, 0.6084, 0.5402], ["O", 0.3358, 0.9028, 0.8321], ["O", 0.9863, 0.5211, 0.3166], ["O", 0.7987, 0.6082, 0.2113], ["B", 0.3443, 0.2058, 0.2282], ["B", 0.3997, 0.2953, 0.6939], ["B", 0.9161, 0.4857, 0.5627], ["O", 0.3322, 0.62, 0.8085], ["O", 0.3837, 0.2388, 0.4805], ["O", 0.8959, 0.7122, 0.8939], ["B", 0.2803, 0.1011, 0.4871], ["O", 0.3328, 0.6224, 0.6651], ["O", 0.4657, 0.4389, 0.6909], ["O", 0.5755, 0.5801, 0.2267], ["B", 0.8457, 0.4611, 0.3096], ["O", 0.1749, 0.7064, 0.8791], ["O", 0.9666, 0.9972, 0.5413], ["O", 0.713, 0.6022, 0.6308], ["B", 0.154, 0.9729, 0.2241], ["O", 0.9572, 0.9673, 0.2943], ["B", 0.8775, 0.8448, 0.419], ["B", 0.5701, 0.5637, 0.7069], ["O", 0.4631, 0.7196, 0.5522], ["O", 0.7912, 0.4745, 0.6772], ["B", 0.7499, 0.7394, 0.6209], ["B", 0.6391, 0.6651, 0.3872], ["B", 0.6154, 0.0367, 0.2478], ["O", 0.6491, 0.7637, 0.6028], ["B", 0.2632, 0.45, 0.4957], ["B", 0.0396, 0.3311, 0.2842], ["O", 0.1448, 0.0603, 0.4825], ["B", 0.6452, 0.5001, 0.3243], ["H", 0.4246, 0.6394, 0.2196], ["H", 0.2135, 0.4806, 0.2519], ["H", 0.3536, 0.7261, 0.2303], ["H", 0.8978, 0.6772, 0.2106], ["H", 0.0158, 0.5504, 0.891], ["H", 0.9164, 0.8078, 0.891], ["H", 0.2525, 0.7382, 0.9014], ["H", 0.0758, 0.246, 0.9176]]}, "structure_after_r2scan": {"lattice_angstrom": [[11.0, 0.0, 0.0], [-5.5, 9.526, 0.0], [0.0, 0.0, 27.439]], "sites_fractional": [["Mo", 0.1617, 0.6324, 0.0527], ["S", 0.8274, 0.298, 0.996], ["S", 0.8286, 0.2994, 0.1096], ["Mo", 0.3284, 0.9659, 0.0516], ["S", 0.9951, 0.6317, 0.9959], ["S", 0.9949, 0.6327, 0.1096], ["Mo", 0.1616, 0.1326, 0.0515], ["S", 0.828, 0.7997, 0.9955], ["S", 0.8277, 0.7989, 0.109], ["Mo", 0.3281, 0.4659, 0.0521], ["S", 0.9943, 0.133, 0.9952], ["S", 0.9956, 0.1326, 0.1091], ["Mo", 0.4953, 0.7991, 0.0523], ["S", 0.1614, 0.4665, 0.9955], ["S", 0.1621, 0.4658, 0.1096], ["Mo", 0.4947, 0.2988, 0.0517], ["S", 0.1609, 0.965, 0.9947], ["S", 0.162, 0.9664, 0.1081], ["Mo", 0.6612, 0.6319, 0.052], ["S", 0.3283, 0.2997, 0.9948], ["S", 0.3277, 0.2984, 0.1085], ["Mo", 0.828, 0.9661, 0.0523], ["S", 0.4947, 0.6324, 0.9951], ["S", 0.4951, 0.6321, 0.109], ["Mo", 0.6614, 0.1322, 0.0528], ["S", 0.3285, 0.7982, 0.9954], ["S", 0.3289, 0.8004, 0.1091], ["Mo", 0.8281, 0.4655, 0.0525], ["S", 0.496, 0.1325, 0.9951], ["S", 0.4938, 0.1322, 0.109], ["Mo", 0.9947, 0.7987, 0.0521], ["S", 0.6622, 0.4656, 0.995], ["S", 0.66, 0.4646, 0.109], ["Mo", 0.9951, 0.2997, 0.0525], ["S", 0.6616, 0.9663, 0.9955], ["S", 0.6616, 0.9654, 0.1097], ["B", 0.6543, 0.6132, 0.7875], ["O", 0.2718, 0.5912, 0.4983], ["B", 0.0274, 0.308, 0.8512], ["B", 0.2174, 0.4712, 0.8022], ["O", 0.0453, 0.8566, 0.5256], ["O", 0.457, 0.8247, 0.6922], ["O", 0.8771, 0.3239, 0.7243], ["B", 0.4542, 0.2299, 0.7794], ["O", 0.3524, 0.8331, 0.5131], ["O", 0.5018, 0.5755, 0.7989], ["O", 0.9608, 0.9476, 0.3775], ["B", 0.8134, 0.2907, 0.2495], ["O", 0.4679, 0.3484, 0.8025], ["B", 0.7938, 0.0218, 0.7359], ["O", 0.6843, 0.0102, 0.2775], ["O", 0.1011, 0.7486, 0.8138], ["O", 0.9061, 0.1705, 0.5775], ["B", 0.0243, 0.3345, 0.3718], ["O", 0.2763, 0.1997, 0.6706], ["B", 0.2477, 0.7736, 0.4059], ["O", 0.8957, 0.1945, 0.8455], ["O", 0.2051, 0.1205, 0.2199], ["O", 0.4003, 0.4716, 0.5033], ["B", 0.8024, 0.6183, 0.8562], ["O", 0.7726, 0.5325, 0.3331], ["O", 0.9483, 0.3211, 0.2438], ["B", 0.9476, 0.1296, 0.5351], ["B", 0.8958, 0.9501, 0.3364], ["O", 0.9364, 0.4414, 0.8938], ["B", 0.7054, 0.603, 0.4995], ["O", 0.7974, 0.503, 0.6021], ["O", 0.8455, 0.9366, 0.751], ["O", 0.4371, 0.1633, 0.2315], ["O", 0.9562, 0.1996, 0.4928], ["O", 0.1506, 0.7135, 0.3689], ["O", 0.6884, 0.0183, 0.7628], ["O", 0.4616, 0.132, 0.8085], ["B", 0.9846, 0.8411, 0.6421], ["B", 0.9744, 0.9503, 0.7449], ["O", 0.6567, 0.0219, 0.8477], ["O", 0.3942, 0.3532, 0.2242], ["O", 0.8452, 0.1041, 0.6958], ["O", 0.0981, 0.9717, 0.6455], ["B", 0.3913, 0.0225, 0.2281], ["B", 0.4567, 0.6975, 0.6845], ["B", 0.9215, 0.893, 0.2526], ["O", 0.5209, 0.8562, 0.3369], ["B", 0.5865, 0.7107, 0.551], ["O", 0.8719, 0.2895, 0.642], ["O", 0.7731, 0.3638, 0.2794], ["B", 0.3695, 0.7197, 0.5163], ["O", 0.2234, 0.9891, 0.7917], ["O", 0.2502, 0.9286, 0.2217], ["B", 0.8137, 0.3986, 0.8703], ["O", 0.0795, 0.4754, 0.3819], ["O", 0.3445, 0.6459, 0.2105], ["B", 0.8989, 0.2816, 0.5931], ["B", 0.862, 0.2334, 0.687], ["O", 0.0294, 0.5612, 0.7013], ["O", 0.5559, 0.426, 0.2894], ["B", 0.9627, 0.7179, 0.5264], ["O", 0.3705, 0.772, 0.4054], ["B", 0.2083, 0.778, 0.8464], ["B", 0.7672, 0.5166, 0.6483], ["B", 0.1537, 0.0771, 0.6791], ["B", 0.4507, 0.6744, 0.8004], ["O", 0.1816, 0.3678, 0.4629], ["B", 0.0729, 0.5775, 0.3557], ["O", 0.5565, 0.6719, 0.6996], ["O", 0.0171, 0.8866, 0.2216], ["O", 0.7227, 0.2566, 0.866], ["O", 0.7049, 0.1823, 0.2236], ["B", 0.0241, 0.9668, 0.5019], ["O", 0.7713, 0.4839, 0.8491], ["O", 0.2215, 0.8385, 0.4429], ["B", 0.3005, 0.8987, 0.4847], ["B", 0.6527, 0.9245, 0.3171], ["B", 0.5114, 0.454, 0.2473], ["B", 0.0775, 0.6869, 0.6779], ["O", 0.1818, 0.4402, 0.2772], ["O", 0.3392, 0.032, 0.4969], ["O", 0.2702, 0.382, 0.7931], ["O", 0.482, 0.9727, 0.2327], ["O", 0.7571, 0.9135, 0.3393], ["B", 0.4071, 0.4257, 0.7969], ["O", 0.991, 0.2825, 0.3253], ["B", 0.0448, 0.2695, 0.4558], ["O", 0.8586, 0.8175, 0.6234], ["O", 0.5447, 0.8068, 0.8061], ["B", 0.4822, 0.7839, 0.3809], ["O", 0.6735, 0.5807, 0.7437], ["B", 0.7244, 0.6687, 0.2266], ["O", 0.9932, 0.2425, 0.4089], ["O", 0.7811, 0.8031, 0.2438], ["O", 0.6077, 0.4721, 0.4829], ["B", 0.6315, 0.9504, 0.8055], ["B", 0.76, 0.1608, 0.8532], ["B", 0.3202, 0.7404, 0.6754], ["O", 0.1177, 0.3096, 0.8855], ["O", 0.5913, 0.5837, 0.3517], ["O", 0.773, 0.7336, 0.407], ["O", 0.9226, 0.9029, 0.4633], ["O", 0.6688, 0.6964, 0.518], ["O", 0.2184, 0.7742, 0.6726], ["O", 0.4316, 0.2112, 0.7313], ["O", 0.9227, 0.3961, 0.5658], ["O", 0.9841, 0.7243, 0.6609], ["B", 0.4633, 0.3969, 0.4874], ["O", 0.5561, 0.7313, 0.4031], ["O", 0.8408, 0.6332, 0.5006], ["O", 0.9898, 0.8438, 0.7656], ["B", 0.8958, 0.4471, 0.7041], ["O", 0.0843, 0.4157, 0.8168], ["O", 0.0815, 0.0618, 0.7217], ["B", 0.343, 0.0074, 0.8146], ["B", 0.1047, 0.8597, 0.7894], ["O", 0.7367, 0.6691, 0.8265], ["O", 0.0019, 0.6384, 0.5561], ["O", 0.3353, 0.9016, 0.8433], ["O", 0.9853, 0.5404, 0.3156], ["O", 0.8018, 0.61, 0.2117], ["B", 0.3459, 0.2136, 0.2259], ["B", 0.3924, 0.282, 0.6982], ["B", 0.9087, 0.5104, 0.5739], ["O", 0.3088, 0.6155, 0.7988], ["O", 0.3974, 0.2593, 0.4772], ["O", 0.8872, 0.6982, 0.893], ["B", 0.2906, 0.1225, 0.4858], ["O", 0.3198, 0.6147, 0.666], ["O", 0.4644, 0.4235, 0.6944], ["O", 0.5804, 0.5862, 0.2266], ["B", 0.8441, 0.478, 0.309], ["O", 0.1823, 0.6859, 0.8832], ["O", 0.9692, 0.0216, 0.5394], ["O", 0.6891, 0.5888, 0.6559], ["B", 0.1585, 0.9794, 0.2212], ["O", 0.9665, 0.9761, 0.2923], ["B", 0.8877, 0.8657, 0.4179], ["B", 0.5851, 0.558, 0.7002], ["O", 0.4845, 0.7408, 0.5425], ["O", 0.7817, 0.4538, 0.6884], ["B", 0.7247, 0.7106, 0.6241], ["B", 0.6463, 0.6878, 0.3869], ["B", 0.6229, 0.0554, 0.2448], ["O", 0.6177, 0.7072, 0.6006], ["B", 0.2826, 0.4742, 0.4888], ["B", 0.0428, 0.3528, 0.2818], ["O", 0.1555, 0.0853, 0.484], ["B", 0.6418, 0.514, 0.3256], ["H", 0.4288, 0.6405, 0.2154], ["H", 0.2169, 0.4994, 0.2483], ["H", 0.3673, 0.7371, 0.223], ["H", 0.9012, 0.6781, 0.2109], ["H", 0.0088, 0.5402, 0.8923], ["H", 0.8885, 0.7855, 0.8977], ["H", 0.2523, 0.7218, 0.9088], ["H", 0.0743, 0.2352, 0.9092]]}, "definitions": "The barrier for holes is the channel's valence edge less the insulator's, and that for electrons is the insulator's conduction edge less the channel's. By our own rule, the glass's valence edge passes over one filled level for every 20 anions, which in oxides usually puts it 0.2 to 0.7 eV under the highest, and with nitrogen can put it further. Its conduction edge passes over up to as many empty levels that are spread over fewer than ten atoms.", "run_times": ["r²SCAN and HSE06 on the channel in our DFT code, 2 runs (3 to 12 atoms): 8 to 30 s each on 16 vCPUs (AMD EPYC, Intel Xeon).", "melt, quench and vibrations of the glass with PET-MAD, 6 runs (130 atoms): 1,594 to 1,760 s each on 4 vCPUs (Intel Xeon).", "r²SCAN relaxation of the glass in our DFT code, 6 runs (130 atoms): 505 to 1,236 s each on 16 vCPUs (AMD EPYC, Intel Xeon).", "levels of the glass in our DFT code, once with HSE06 and twice with dielectric-dependent PBE0, 6 runs (130 atoms): 222 to 370 s each on 16 vCPUs (AMD EPYC, Intel Xeon).", "melt and quench of the film with PET-MAD, 16 runs (157 atoms): 2,784 to 7,481 s each on 4 vCPUs (AMD EPYC).", "relaxation of the sheet on the film with PET-MAD and D3, 16 runs (193 atoms): 458 to 1,107 s each on 4 vCPUs (AMD EPYC, Intel Xeon).", "r²SCAN+rVV10 relaxation of the stack in our DFT code, 16 runs (193 atoms): 52 to 157 s each on 16 vCPUs (AMD EPYC, Intel Xeon)."]}